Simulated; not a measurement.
{"step": "CHC(CF3)O* + O* → CC(CF3)O* + OH*", "face": "Ir(100)", "about": "Part of a network of reactions for the thermal atomic layer deposition of Ir on itself. The slab was cut from the crystal at rev-vdW-DF2's lattice (a = 3.859 Å), and is 7.7 Å thick, with its lowest 60% of atoms held. In rev-vdW-DF2 its surface energy is 22% above that of the lowest face that was tried, (111). In rev-vdW-DF2's tests of this slab with Cl, CO and an adatom, a finer k-mesh than the energies' moved an energy of adsorption by up to 0.009 eV (0.5%), a wider cell (where the site was the same) by 0.02 eV (0.9%), and more held layers by 0.06 eV (3.3%), where the percentages are of those energies' mean size. This face is as it was cut. A real clean Ir(100) takes on a denser, nearly hexagonal top layer, which many adsorbates undo, and which wasn't calculated.", "method": "Plane-wave PAW DFT in our DFT code. rev-vdW-DF2 made the structures and vibrations, from starts that learned potentials proposed, and r²SCAN+rVV10, optB88-vdW and RPBE are single points on those structures. optB88-vdW is close kin to rev-vdW-DF2, so their agreement shows little, and RPBE has no dispersion, so it binds large fragments too weakly. A star marks what is adsorbed. Each fragment is alone in its cell on a clean face, where a film that grows is crowded and rough. Energies are electronic, with no zero-point energy unless they say so. The slab is Ir80, with its lowest 48 atoms held, in a cell of 1.19 nm² by 25 Å, with a dipole correction. Its k-mesh is 2×2 shifted for structures and 3×3 shifted for energies, which are extrapolated from a Gaussian smearing of 0.2 eV. Each energy had a search for lower electronic states. rev-vdW-DF2's also tested for a magnet, and the other methods have spin only where it found one. Wavenumbers are with the slab held still, so by the reduced mass the stretch of a bond to one of its atoms is too low, by up to about half where that atom is much the lighter. Reactants and products are each at their lowest found, and apart, from runs that aren't among those timed here. Atoms count as bonded within 1.22 times the sum of their covalent radii plus 0.1 Å, and hollows of different stacking aren't told apart.", "search": "The learned potential PET-MAD began 18 scans and 40 guesses with the bonds half made, and refined the lowest, which it also tried at 24 other places. Another learned potential climbed from 32 copies of the lowest tops. DFT tried 3 of the lowest paths, and a lower one may exist. Moves between sites and conformers are taken to be faster than the step. One calculator jumped between all these structures, which is the likely cause of any warning on its trajectory's energy.", "known_errors": ["Against 15 barriers of small molecules on Ru, Rh, Ir and NiAl, derived from measurements (three are those of functionals that match molecular beams, one of them RPBE), the mean absolute error was 0.41 eV (46% of the mean size) in rev-vdW-DF2, 0.50 (55%) in r²SCAN+rVV10, 0.35 (39%) in optB88-vdW and 0.16 (18%) in RPBE. On average rev-vdW-DF2 put the 7 from the gas 0.56 eV (77%) too low, the 5 splittings on the surface 0.29 eV (31%) too low and the 3 recombinations 0.28 eV (22%) too high. In rev-vdW-DF2, 29 differences between them of over 0.2 eV (0.87 on average) were 58% off, and 86% had the right sign. So rev-vdW-DF2 missed our pass mark (0.2 eV and 25%, with differences under 50% off and 85% right in sign). RPBE met it. Trends between faces are barely tested. No measured case had a halogen, a precursor or a large ligand, or was on Mo or a silicide.", "A random 162 steps were searched again on PET-MAD alone, about three times as hard and from another seed. In rev-vdW-DF2 its top was over 0.1 eV lower (about 14% of a typical barrier) in 24, and that much higher in 11. Only 10 of the lower ones were converged saddles that lead to the products, and those were at most 0.5 eV lower.", "As a test of the program alone, VASP made r²SCAN+rVV10 single points on the same structures for 1099 steps of smaller fragments without spin. Its barriers differed from our DFT code's by a mean 0.004 eV (0.6% of their mean size), and by at most 0.03."], "outcome": "The top is a saddle that was converged on DFT's forces, with a negative curvature along its mode. DFT relaxations from its two sides gave the structures before and after it. Those could stop at 0.05 eV/Å, so either may be a shelf and no true minimum.", "top_above_the_reactants_eV": {"rev-vdW-DF2": 0.69, "r²SCAN+rVV10": 0.71, "optB88-vdW": 0.76, "RPBE": 0.77, "range": "0.08 eV, 11% of their mean size (0.07 eV without RPBE)"}, "reaction_energy_eV": {"rev-vdW-DF2": 0.22, "r²SCAN+rVV10": 0.24, "optB88-vdW": 0.27, "RPBE": 0.09, "range": "0.18 eV, 88% of their mean size (0.05 eV without RPBE)", "signs": "agree"}, "rates": {"about": "By transition-state theory, at kT/h over the highest in free energy of the top and the two sides, with no tunnelling, diffusion or count of equivalent paths. Where two fragments meet, a constant is per site, and is to be multiplied by both coverages. The adsorbate's atoms vibrate harmonically on a rigid slab, with imaginary modes and those under 50 cm⁻¹ raised to that, which understates the entropy of what is loosely bound.", "°C": [200, 300, 400], "forward": {"rev-vdW-DF2_zero_point_change_to_the_top_eV": -0.14, "rev-vdW-DF2_prefactor_over_the_top_at_300_°C_per_s": "4.3e+12", "log10_rate_constant_per_s": {"rev-vdW-DF2": [6.7, 7.7, 8.5], "r²SCAN+rVV10": [6.4, 7.6, 8.3], "optB88-vdW": [6.0, 7.2, 8.0], "RPBE": [5.9, 7.1, 8.0], "range": [0.8, 0.6, 0.5], "range_without_RPBE": [0.7, 0.5, 0.5]}}, "backward": {"rev-vdW-DF2_zero_point_change_to_the_top_eV": -0.12, "rev-vdW-DF2_prefactor_over_the_top_at_300_°C_per_s": "2.0e+12", "log10_rate_constant_per_s": {"rev-vdW-DF2": [8.6, 9.2, 9.7], "r²SCAN+rVV10": [8.6, 9.2, 9.7], "optB88-vdW": [8.4, 9.1, 9.6], "RPBE": [6.4, 7.5, 8.2], "range": [2.2, 1.7, 1.5], "range_without_RPBE": [0.2, 0.1, 0.1]}}}, "in_rev-vdW-DF2": {"apart": {"CHC(CF3)O*": "C to 2 Ir; C to 1 Ir; O to 2 Ir", "O*": "O to 2 Ir", "CC(CF3)O*": "C to 3 Ir; C to 1 Ir; O to 1 Ir", "OH*": "O to 2 Ir"}, "along_the_path": {"before": {"eV_against_the_top_on_the_structures_mesh": -0.74, "parting_C1–H2_Å": 1.1, "forming_H2–O9_Å": 2.19, "bonded": "C to 2 Ir; C to 1 Ir; O to 2 Ir (×2)"}, "top": {"eV_against_the_top_on_the_structures_mesh": 0.0, "parting_C1–H2_Å": 1.41, "forming_H2–O9_Å": 1.19, "bonded": "C to 2 Ir; C to 1 Ir; O to 2 Ir (×2)"}, "after": {"eV_against_the_top_on_the_structures_mesh": -0.22, "parting_C1–H2_Å": 2.08, "forming_H2–O9_Å": 0.99, "bonded": "C to 2 Ir; C to 1 Ir; O to 2 Ir (×2)"}}, "at_the_top": {"bonds_to_the_slab_Å": {"C1–Ir(s)": [1.96, 2.09], "C3–Ir(s)": [2.31], "O4–Ir(s)": [2.1, 2.22], "O9–Ir(s)": [2.03, 2.03]}, "own_bonds_Å": {"C1–C3": 1.41, "C3–O4": 1.39, "C3–C5": 1.53, "C5–F6": 1.35, "C5–F7": 1.35, "C5–F8": 1.35, "H2–O9": 1.19}, "bader_charge_e": -1.35, "bader_charges_e": {"C1": -0.4, "H2": 0.45, "C3": 0.45, "O4": -0.94, "C5": 1.79, "F6": -0.61, "F7": -0.63, "F8": -0.63, "O9": -0.84}, "work_function_eV": {"clean": 5.81, "with_it": 6.01}, "d_band_centre_of_the_bonded_atoms_when_clean_eV": -2.02, "largest_move_of_a_slab_atom_Å": 0.14, "wavenumbers_cm-1": "1289i 46 55 65 167 190 212 317 368 371 416 429 463 499 509 559 619 661 695 786 989 1084 1118 1149 1178 1284 1338", "structure_Å": "C1 0.00 0.00 1.47; H2 0.09 1.37 1.79; C3 0.69 -1.14 1.93; O4 0.25 -2.42 1.63; C5 1.53 -1.13 3.22; F6 0.72 -1.42 4.27; F7 2.51 -2.06 3.19; F8 2.08 0.07 3.43; O9 0.11 2.53 1.51; Ir(s) -1.35 -0.01 0.04; Ir(s) 1.58 -0.05 0.10; Ir(s) -1.29 -2.74 0.06; Ir(s) 1.59 -2.79 0.05; Ir(s) -1.30 2.74 0.08; Ir(s) 1.54 2.73 0.09"}}, "run_times": ["a search for a fragment's poses with the learned potential PET-MAD (88 atoms): 711 s on 16 vCPUs (AMD EPYC).", "a search for a step's saddles with the learned potential PET-MAD (89 atoms): 1,373 s on 16 vCPUs (AMD EPYC).", "rev-vdW-DF2 search for a saddle and its ends in our DFT code, with the learned potential PET-MAD choosing the steps (89 atoms): 909 s on 16 vCPUs (AMD EPYC).", "rev-vdW-DF2 relaxation of a slab in our DFT code (80 atoms): 58 s on 16 vCPUs (Intel Xeon).", "rev-vdW-DF2 single point on a slab in our DFT code, with a search for lower electronic states, 3 runs (80 to 89 atoms): 29 to 734 s each on 16 vCPUs (AMD EPYC, Intel Xeon).", "r²SCAN+rVV10 single point on a slab in our DFT code, with a search for lower electronic states, 2 runs (80 to 89 atoms): 193 to 368 s each on 16 vCPUs (AMD EPYC, Intel Xeon).", "optB88-vdW single point on a slab in our DFT code, with a search for lower electronic states, 2 runs (80 to 89 atoms): 49 to 117 s each on 16 vCPUs (AMD EPYC, Intel Xeon).", "RPBE single point on a slab in our DFT code, with a search for lower electronic states, 2 runs (80 to 89 atoms): 56 to 140 s each on 16 vCPUs (AMD EPYC, Intel Xeon).", "searches for saddles and their ends with a learned potential, and not DFT (89 atoms): 23 s on one shared H100.", "rev-vdW-DF2 force constants of an adsorbate by finite differences in our DFT code, 2 runs (89 atoms): 507 to 2,147 s each on 16 vCPUs (AMD EPYC, Intel Xeon)."]}